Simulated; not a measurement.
{"formula": "K2CuNiF6", "space_group": "P4/mmm", "property": "magnetic ground state among collinear orders", "method": {"name": "r²SCAN+U (U = 2.4 eV on Ni)", "program": "dft", "known_error": "On oxides and halides with a U in our tests, it told rightly whether a magnet has a net moment or is an antiferromagnet in 158 of 184, missed measured ordered moments by 0.3 μB on average, and gave an order to 10 of 11 that really have none. Its competing phases and elements may have used any of our builds. Put on one zero, their energies agreed within 0.13 meV per atom in nine of ten, but about one magnetic run in fifty ended in another state."}, "notes": ["The moments are spins alone, and a site's is that within a sphere whose radius is about 0.4 of its atom's shortest bond.", "A label such as F1 counts that element's sites, in the structure's order.", "The polarisation is averaged over about 0.1 eV."], "caution": "Some of these results are doubtful; see the notes after them.", "structure": {"cell": {"a": 4.024, "c": 7.965}, "sites": [["K", "2g", 0, 0, 0.248], ["Cu", "1c", 0.5, 0.5, 0], ["Ni", "1d", 0.5, 0.5, 0.5], ["F", "2e", 0, 0.5, 0.5], ["F", "2f", 0, 0.5, 0], ["F", "2h", 0.5, 0.5, 0.2494]], "relaxed_in": "r²SCAN+U (U = 2.4 eV on Ni)", "starting_structure": "a calculated one, made by putting other elements into a structure from the Materials Project or the Crystallography Open Database and relaxing it with the learned potential PET-OMat"}, "values": {"magnetic_order": "ferrimagnetic", "kind_of_order_is_decided_in_this_method": true, "net_moment_μB_per_formula_unit": 1.0, "magnetisation_T": 0.09, "site_moments_μB": {"Cu": -0.75, "Ni": 1.75, "F1": 0.05, "F2": -0.07}, "spin_polarisation_at_fermi_level_percent": 100, "whole_band_gap_of_the_insulating_spin_eV": 2.99, "list_of_orders": [{"order": "the ground state's order (spins opposed in all of the Cu–Ni pairs at 4.01 Å, none of the Cu–Cu pairs at 4.02 Å and none of the Ni–Ni pairs at 4.02 Å)", "energy_meV_per_magnetic_atom": -34}, {"order": "spins opposed in half of the Cu–Ni pairs at 4.01 Å, none of the Cu–Cu pairs at 4.02 Å and none of the Ni–Ni pairs at 4.02 Å", "energy_meV_per_magnetic_atom": -19.2}, {"order": "spins opposed in all of the Cu–Ni pairs at 4.01 Å, half of the Cu–Cu pairs at 4.02 Å and half of the Ni–Ni pairs at 4.02 Å", "energy_meV_per_magnetic_atom": -0.8}, {"order": "parallel spins", "energy_meV_per_magnetic_atom": 0}, {"order": "spins opposed in all of the Cu–Ni pairs at 4.01 Å, all of the Cu–Cu pairs at 4.02 Å and all of the Ni–Ni pairs at 4.02 Å", "energy_meV_per_magnetic_atom": 9.2}]}, "ground_state": {"method": "r²SCAN+U", "program": "dft", "energy_above_hull_meV_per_atom": 19}, "notes_on_the_results": {"notes": ["By their coarse meshes of k-points, the list's energies can be several meV off.", "Spins are opposed in all of the Cu–Ni pairs at 3.98 Å and in none of the Cu–Cu pairs at 4.02 Å. The pairs that F bridges at over 140° are Cu–F–Ni at 3.98 Å (180°), all opposed; Cu–F–Cu at 4.02 Å (180°), all parallel; and Ni–F–Ni at 4.02 Å (180°), all parallel.", "This is the lowest state found from ten collinear starts. The list's distances and energies, per Cu or Ni atom, are from rougher runs with fewer k-points, on the structure relaxed from parallel spins. With the two compared states relaxed and with the full k-points, this state lies 38 meV per Cu or Ni atom below parallel spins. The list leaves out further states, from +16.1 up.", "The Cu ions lie on a symmetry axis and, by a rough count from the net moment, may have their d level partly filled, and no run started from a Jahn–Teller distortion that alternates from ion to ion. So r²SCAN+U could have missed a gap that needs such a distortion, or an order of the orbitals or charges.", "The electrons with a U may settle in several states, and this is the lowest that a search found in this cell.", "It is a half-metal, with its gap in the minority spin.", "The crystal comes out as a metal with its U, which suits insulators: a U favours moments, and an order of charges or orbitals that would open a gap can be missed."]}}